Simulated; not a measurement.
{"formula": "ScRuIrSn", "space_group": "F-43m", "property": "Bader charges", "method": {"name": "r²SCAN, with Bader's analysis of the density", "program": "our DFT code", "known_error": "In our tests on over 100 crystals, our DFT code's and VASP's mean charges of an element differed by 0.01 e in the median, and by about 0.3 e at most, in perchlorates, where our DFT code's match a calculation with all the electrons."}, "notes": ["A Bader charge is not an oxidation state: in a salt it's usually smaller, and in an alloy it also counts how the atoms share the space.", "Our own script averages the atoms' charges, and gives any maximum of the density on a bond between two like atoms of a non-metal or metalloid to those atoms.", "Electrons between the atoms, as in an electride, count as an atom's unless the density has a maximum there.", "The values leave out spin–orbit coupling."], "values": {"mean_charges_e": {"Sc": 1.58, "Ru": -0.75, "Ir": -1.44, "Sn": 0.62}, "mean_basin_volumes_Å3": {"Sc": 9.4, "Ru": 18.4, "Ir": 21.7, "Sn": 15.6}}, "structure": {"cell": {"a": 6.385}, "sites": [["Sc", "4a", 0, 0, 0], ["Ru", "4c", 0.25, 0.25, 0.25], ["Ir", "4d", 0.75, 0.75, 0.75], ["Sn", "4b", 0.5, 0.5, 0.5]], "relaxed_in": "r²SCAN", "starting_structure": "a calculated one from the Open Quantum Materials Database"}, "ground_state": {"method": "r²SCAN", "program": "our DFT code", "energy_above_hull_meV_per_atom": 0, "magnetic_order": "none"}, "run_times": {"this_property": ["Our DFT code, r²SCAN single point with Bader charges (4 atoms, 15×15×15 k-mesh): 16 s on 4 vCPUs (AMD EPYC)."]}}